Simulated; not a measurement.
{"formula": "CaRuGa2", "space_group": "Pnma", "property": "vacancy", "of": {"defect": "Ga vacancy", "charge": 0}, "method": {"name": "r²SCAN supercell, relaxed in a fixed cell", "program": "dft", "known_error": "In 25 pure metals the vacancy's energy was 0.3 eV from the measured one on average and up to 1.1 eV off; no alloy or metallic compound was checked, and of magnetic compounds only two oxides, whose O vacancies were 0.3 and 0.9 eV too high."}, "notes": ["It is in a supercell of 64 atoms that repeats every 11.7 Å.", "In the compound the chemical potential of Ga is at most its element's, and wherever it is lower, the vacancy costs less by as much."], "structure": {"cell": {"a": 7.362, "b": 6.802, "c": 6.007}, "sites": [["Ca", "4c", 0.0352, 0.25, 0.108], ["Ru", "4c", 0.3589, 0.25, 0.8421], ["Ga", "8d", 0.1549, 0.0524, 0.5884]], "relaxed_in": "r²SCAN", "starting_structure": "a guess, made by putting other elements into another crystal's structure, and relaxing or resizing it with learned potentials"}, "values": {"formation_energy_with_its_atom_put_in_its_element_eV": 2.2, "the_same_with_no_atom_moved_eV": 2.36, "element_as": "α-Ga (space group Cmce)", "change_of_net_moment_muB": 0.0}, "ground_state": {"method": "r²SCAN", "program": "dft", "energy_above_hull_meV_per_atom": 0, "magnetic_order": "none"}, "notes_on_the_results": {"notes": ["Relaxing moves the nearest atoms: 3 Ru by between 0.10 Å inwards and 0.09 Å outwards; 2 Ga by 0.05 Å inwards on average.", "A learned potential (PET-OMat) gave DFT its first guess, and found no other low minimum by pushing the atoms around this vacancy."]}, "run_times": {"this_property": ["The learned potential PET-OMat, relaxations of a supercell with a vacancy (63 atoms, 1 defect position): 38 s on 16 vCPUs (AMD EPYC).", "r²SCAN relaxation in a fixed cell, 2 runs (16 k-points): 40 s (64 atoms, 4 steps) and 1.9 min (63 atoms, 5 steps) on 16 vCPUs.", "r²SCAN single point, 5 runs: from 13 s (16 atoms, 500 k-points) to 5.0 min (63 atoms, 16 k-points, spin-polarised) on 16 vCPUs, summing to 12 min.", "r²SCAN single point (16 atoms, 64 k-points): 10 s on 4 vCPUs (AMD EPYC).", "Together these used 4.0 vCPU-hours.", "Its runs, timed or not, include those on the perfect crystal, but not any shared ones behind its element's energy."]}}